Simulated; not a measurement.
{"formula": "Ca2TiNbO6", "space_group": "P2_1/m", "property": "phonon spectrum", "method": {"name": "harmonic phonons by finite displacements in r²SCAN+U", "program": "The DFT code for the forces and phonopy 4.13 for the interpolation, with our own scripts for the force constants and sums", "known_error": "In our tests of r²SCAN on magnetic insulators, mostly with a U, the highest optical frequency at Γ, without any longitudinal shift, was typically 1% from the measured one and at worst 35% (17 crystals), and the entropy, which lacks the spins' part, up to 22% too low (4)."}, "notes": ["The force constants are from frozen waves at 8 distinct wavevectors, on a superlattice that is at least 10 Å across.", "The LO–TO splitting is from Born charges and ε∞ found by perturbation theory with PBEsol+U, on the crystal as relaxed in PBEsol+U, with a U of 4 eV on Ti, so the longitudinal modes and the highest frequency are less sure than the rest.", "The sums over the modes are given whether or not the crystal survives to each temperature, and leave out anharmonicity, thermal expansion and the spins' part.", "An instability between the calculated wavevectors could be missed, as could a weak one to a uniform strain.", "The Debye temperature is that of a Debye spectrum with the same mean frequency, and can lie far from the usual one, which rests on the sound waves.", "The dispersion's lines are in the reciprocal axes of the conventional cell, and run from Γ up to the wave that doubles the primitive cell. A point with * is interpolated, which is least sure for the lowest branches, and can make a real mode imaginary. At ζ = 0 the longitudinal modes have their shift for that direction.", "Wavevectors q are in the reciprocal axes of the conventional cell.", "The remaining notes are on the crystal's structure and ground state.", "r²SCAN+U can choose the wrong magnetic order, or give one to a crystal that really has none.", "A U can give moments to a compound with one d electron that really has none, as it does the metal SrVO₃, and VO₂, whose ions really pair."], "values": {"has_imaginary_modes": false, "highest_frequency_cm-1": 796, "optical_frequencies_at_gamma_cm-1": [112, 133, 145, 150, 154, 158, 174, 174, 183, 183, 188, 198, 211, 213, 223, 223, 224, 231, 247, 257, 258, 267, 287, 289, 290, 302, 311, 316, 324, 325, 328, 335, 336, 350, 355, 356, 366, 394, 433, 435, 435, 443, 443, 454, 470, 507, 516, 527, 530, 546, 548, 568, 578, 586, 683, 698, 796], "frequencies_at_zone_boundary_cm-1": {"q = (0, 1/2, 0)": [84, 84, 94, 94, 143, 143, 163, 163, 167, 167, 182, 182, 190, 190, 202, 202, 221, 221, 238, 238, 249, 249, 255, 255, 278, 278, 291, 291, 314, 314, 327, 327, 330, 330, 342, 342, 352, 352, 369, 369, 426, 426, 445, 445, 454, 454, 467, 467, 511, 511, 531, 531, 550, 550, 583, 583, 691, 691, 774, 774], "q = (1/2, 0, 0)": [85, 103, 114, 120, 132, 134, 138, 148, 154, 158, 174, 178, 184, 199, 212, 213, 215, 215, 224, 224, 236, 241, 245, 261, 265, 271, 281, 291, 303, 311, 326, 330, 331, 331, 340, 346, 363, 378, 386, 393, 397, 400, 415, 423, 447, 459, 467, 489, 500, 501, 529, 548, 553, 563, 579, 584, 675, 680, 709, 793], "q = (0, 0, 1/2)": [87, 103, 112, 122, 133, 141, 149, 151, 159, 163, 175, 180, 186, 187, 199, 201, 215, 225, 232, 239, 248, 251, 251, 259, 273, 293, 293, 298, 301, 302, 314, 321, 327, 329, 345, 346, 359, 369, 369, 374, 403, 413, 423, 445, 456, 460, 463, 472, 483, 491, 538, 546, 559, 567, 582, 588, 675, 678, 708, 793], "q = (1/2, 0, 1/2)": [90, 97, 107, 112, 120, 148, 152, 155, 157, 158, 160, 161, 190, 196, 197, 203, 208, 219, 221, 236, 239, 242, 245, 255, 265, 266, 288, 295, 296, 298, 299, 302, 306, 335, 343, 351, 368, 385, 388, 391, 405, 425, 433, 442, 460, 466, 474, 479, 484, 500, 517, 519, 550, 562, 578, 585, 650, 678, 720, 791], "q = (0, 1/2, 1/2)": [106, 106, 116, 116, 134, 134, 140, 140, 156, 156, 178, 178, 206, 206, 221, 221, 233, 233, 236, 236, 252, 252, 270, 270, 285, 285, 291, 291, 312, 312, 316, 316, 325, 325, 333, 333, 364, 364, 370, 370, 401, 401, 428, 428, 464, 464, 472, 472, 477, 477, 549, 549, 572, 572, 580, 580, 679, 679, 758, 758], "q = (1/2, 1/2, 0)": [110, 110, 114, 114, 127, 127, 144, 144, 157, 157, 165, 165, 206, 206, 213, 213, 224, 224, 236, 236, 250, 250, 257, 257, 279, 279, 282, 282, 316, 316, 332, 332, 335, 335, 351, 351, 360, 360, 373, 373, 400, 400, 403, 403, 461, 461, 478, 478, 495, 495, 543, 543, 571, 571, 578, 578, 679, 679, 758, 758], "q = (1/2, 1/2, 1/2)": [114, 114, 126, 126, 130, 130, 143, 143, 154, 154, 163, 163, 196, 196, 199, 199, 220, 220, 228, 228, 244, 244, 250, 250, 283, 283, 294, 294, 299, 299, 314, 314, 340, 340, 361, 361, 381, 381, 384, 384, 394, 394, 405, 405, 466, 466, 478, 478, 492, 492, 541, 541, 551, 551, 578, 578, 668, 668, 759, 759]}, "dispersion_cm-1": {"(ζ, 0, 0)": {"ζ = 0": [0, 0, 0, 112, 133, 145, 150, 154, 158, 174, 175, 183, 183, 188, 198, 211, 221, 223, 223, 227, 231, 247, 257, 258, 269, 289, 290, 302, 308, 316, 320, 325, 328, 335, 335, 342, 350, 355, 356, 380, 433, 435, 435, 440, 443, 454, 470, 476, 514, 516, 527, 530, 546, 548, 578, 586, 683, 698, 712, 796], "ζ = 1/4*": [55, 65, 106, 116, 137, 142, 143, 152, 154, 156, 177, 180, 180, 187, 196, 200, 216, 218, 222, 234, 234, 239, 263, 265, 273, 280, 288, 292, 312, 317, 324, 330, 330, 334, 335, 343, 355, 361, 365, 380, 415, 423, 428, 431, 448, 454, 479, 483, 491, 509, 522, 547, 549, 568, 574, 583, 682, 687, 711, 795], "ζ = 1/2": [85, 103, 114, 120, 132, 134, 138, 148, 154, 158, 174, 178, 184, 199, 212, 213, 215, 215, 224, 224, 236, 241, 245, 261, 265, 271, 281, 291, 303, 311, 326, 330, 331, 331, 340, 346, 363, 378, 386, 393, 397, 400, 415, 423, 447, 459, 467, 489, 500, 501, 529, 548, 553, 563, 579, 584, 675, 680, 709, 793]}, "(0, ζ, 0)": {"ζ = 0": [0, 0, 0, 118, 145, 147, 151, 154, 158, 175, 175, 183, 188, 193, 198, 211, 213, 223, 223, 231, 247, 255, 258, 267, 287, 289, 290, 301, 311, 316, 323, 324, 325, 335, 336, 338, 355, 356, 366, 394, 425, 433, 435, 435, 443, 454, 467, 470, 507, 516, 527, 534, 546, 568, 578, 586, 683, 698, 744, 796], "ζ = 1/4*": [44, 49, 91, 111, 130, 144, 152, 157, 161, 180, 182, 183, 195, 197, 203, 209, 212, 214, 223, 233, 242, 252, 262, 270, 276, 283, 285, 306, 310, 314, 322, 328, 332, 332, 341, 342, 352, 359, 361, 382, 427, 431, 441, 442, 443, 451, 465, 483, 494, 521, 525, 539, 542, 562, 580, 585, 687, 695, 754, 790], "ζ = 1/2": [84, 84, 94, 94, 143, 143, 163, 163, 167, 167, 182, 182, 190, 190, 202, 202, 221, 221, 238, 238, 249, 249, 255, 255, 278, 278, 291, 291, 314, 314, 327, 327, 330, 330, 342, 342, 352, 352, 369, 369, 426, 426, 445, 445, 454, 454, 467, 467, 511, 511, 531, 531, 550, 550, 583, 583, 691, 691, 774, 774]}, "(0, 0, ζ)": {"ζ = 0": [0, 0, 0, 112, 133, 146, 150, 156, 158, 174, 175, 183, 183, 188, 198, 211, 213, 223, 223, 231, 239, 247, 257, 258, 274, 288, 290, 294, 302, 312, 316, 325, 328, 335, 336, 350, 355, 356, 365, 393, 427, 433, 435, 439, 443, 454, 459, 470, 507, 516, 527, 530, 548, 567, 578, 586, 683, 698, 715, 796], "ζ = 1/4*": [61, 66, 107, 123, 134, 138, 143, 144, 164, 167, 170, 171, 180, 190, 203, 204, 214, 221, 224, 232, 247, 253, 257, 258, 280, 290, 294, 297, 305, 306, 313, 325, 328, 337, 337, 345, 350, 358, 367, 393, 412, 426, 429, 444, 453, 453, 459, 477, 481, 502, 533, 547, 562, 563, 575, 588, 681, 686, 712, 794], "ζ = 1/2": [87, 103, 112, 122, 133, 141, 149, 151, 159, 163, 175, 180, 186, 187, 199, 201, 215, 225, 232, 239, 248, 251, 251, 259, 273, 293, 293, 298, 301, 302, 314, 321, 327, 329, 345, 346, 359, 369, 369, 374, 403, 413, 423, 445, 456, 460, 463, 472, 483, 491, 538, 546, 559, 567, 582, 588, 675, 678, 708, 793]}}, "density_of_states": {"bin_width_cm-1": 40, "percent_of_modes": [0, 1, 5, 10, 8, 10, 9, 10, 9, 6, 6, 7, 4, 5, 5, 0, 2, 2, 1, 2]}, "mean_frequency_cm-1": 339, "mean_frequency_by_element_cm-1": {"Ca": 205, "Ti": 288, "Nb": 255, "O": 406}, "debye_temperature_of_the_mean_frequency_K": 650, "widest_gap_cm-1": 62, "branch_groups": [{"branches": 56, "range_cm-1": [0, 588], "kinetic_energy_percent": {"O": 58, "Ca": 21, "Ti": 11, "Nb": 10}}, {"branches": 4, "range_cm-1": [650, 796], "kinetic_energy_percent": {"O": 94}}], "zero_point_energy_meV_per_atom": 63.0, "vibrational_free_energy_meV_per_atom": {"50 K": 63, "100 K": 62, "200 K": 54, "298 K": 38, "600 K": -48, "1000 K": -217}, "vibrational_entropy_J_per_K_mol_atoms": {"50 K": 0.7, "100 K": 3.8, "200 K": 11.9, "298 K": 19.0, "600 K": 34.3, "1000 K": 46.5}, "isochoric_heat_capacity_J_per_K_mol_atoms": {"50 K": 2.1, "100 K": 7.6, "200 K": 15.7, "298 K": 19.7, "600 K": 23.4, "1000 K": 24.3}, "isochoric_specific_heat_at_298_K_J_per_g_K": 0.62, "mean_on_site_force_constant_N_per_m": {"Ca": 116, "Ti": 267, "Nb": 466, "O": 181}, "rms_displacement_along_one_axis_at_298_K_Å": {"Ca": 0.084, "Ti": 0.061, "Nb": 0.057, "O": 0.08}, "rms_displacement_along_one_axis_at_0_K_Å": {"Ca": 0.049, "Ti": 0.038, "Nb": 0.031, "O": 0.057}, "rms_displacement_by_axis_at_298_K_Å": {"Ca": {"a": 0.083, "b": 0.089, "c": 0.081}, "Ti": {"a": 0.061, "b": 0.062, "c": 0.06}, "Nb": {"a": 0.058, "b": 0.059, "c": 0.055}, "O": {"a": 0.079, "b": 0.082, "c": 0.08}}}, "structure": {"cell": {"a": 5.468, "b": 7.71, "c": 5.642, "beta": 90.23}, "sites": [["Ca", "2e", 0.014, 0.25, 0.4393], ["Ca", "2e", 0.4852, 0.25, 0.9535], ["Ti", "2a", 0, 0, 0], ["Nb", "2d", 0.5, 0, 0.5], ["O", "2e", 0.5978, 0.25, 0.5305], ["O", "2e", 0.9077, 0.25, 0.0247], ["O", "4f", 0.2112, 0.0489, 0.6985], ["O", "4f", 0.3037, 0.0509, 0.2135]], "relaxed_in": "r²SCAN+U (U = 1.4 eV on Ti)", "starting_structure": "a calculated one from the Open Quantum Materials Database"}, "ground_state": {"method": "r²SCAN+U", "program": "dft", "energy_above_hull_meV_per_atom": 12, "magnetic_order": "antiferromagnetic"}, "notes_on_the_results": {"notes": ["The optical frequencies at Γ are without the shift of the longitudinal modes, which takes none above the highest.", "The zone's boundary is listed only where a wave doubles the cell. The softest mode there has 31% of its kinetic energy on Nb, 29% on O, 26% on Ca and 14% on Ti, and moves the atoms mostly along a.", "The forces are those of its calculated antiferromagnetic order at 0 K."]}, "run_times": {"this_property": ["r²SCAN+U single point, 155 runs (spin-polarised): from 85 s (40 atoms, 128 k-points) to 14 min (80 atoms, 64 k-points) on 16 vCPUs, summing to 15 h.", "PBEsol+U single point, 3 runs (40 atoms, spin-polarised): from 16 s (24 k-points) to 43 s (105 k-points) on 16 vCPUs (AMD EPYC), summing to 79 s.", "PBEsol+U search for the lowest filling of the orbitals (40 atoms, 6 k-points, spin-polarised, light settings): 2.6 min on 4 vCPUs (AMD EPYC).", "PBEsol+U relaxation (40 atoms, 24 k-points, spin-polarised, 5 steps): 26 s on 16 vCPUs (AMD EPYC).", "PBEsol+U single point with band energies, 3 runs (40 atoms, 105 k-points, spin-polarised): from 43 s (bands at 23 k-points) to 76 s (bands at 75 k-points) on 16 vCPUs (AMD EPYC), summing to 2.9 min.", "PBEsol+U DFPT permittivity and Born charges with their ground state (40 atoms, 48 k-points, further k-points of its own for the field's response, spin-polarised): 4.5 min on 16 vCPUs (AMD EPYC).", "phonopy, phonon spectrum and thermal properties from given force constants (20 atoms): 7 s on 4 vCPUs (AMD EPYC).", "phonopy, phonon density of states from given force constants (20 atoms): 4 s on 4 vCPUs (AMD EPYC).", "phonopy, phonon dispersion from given force constants (20 atoms): 2 s on 4 vCPUs (AMD EPYC).", "Together these used 250 vCPU-hours."]}}